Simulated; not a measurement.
{"formula": "CsTlPb2Sb2", "space_group": "P-3m1", "property": "relaxed structure and formation energy", "method": {"name": "r²SCAN+rVV10", "program": "our DFT code"}, "notes": ["A learned potential took the relaxation's first steps, and DFT finished it. No distortion of lower symmetry was looked for, except any that an order of spins or orbitals brings, so the crystal may be unstable against one.", "The hull is built from a list of measured and predicted phases of these elements, in the same method. Most of those were relaxed by a learned potential and then loosely by DFT, which in a few left the potential's cell as it was.", "Without spin–orbit coupling, which lowers free atoms of Tl, Pb, Bi and Po, the cohesive energy is too high.", "The states at the Fermi level are averaged over about 0.1 eV.", "The formation energy is relative to bcc Cs, hcp Tl, fcc Pb and rhombohedral Sb.", "Our list of phases has no other structure of this formula, so none was compared."], "structure": {"cell": {"a": 5.601, "c": 7.958}, "sites": [["Cs", "1a", 0, 0, 0], ["Tl", "1b", 0, 0, 0.5], ["Pb", "2d", "1/3", "2/3", 0.3284], ["Sb", "2d", "1/3", "2/3", 0.7075]], "relaxed_in": "r²SCAN+rVV10", "before_relaxation": {"source": "a calculated one from the Alexandria database", "space_group": "P-3m1", "cell": {"a": 5.652, "c": 8.35}, "sites": [["Cs", "1a", 0, 0, 0], ["Tl", "1b", 0, 0, 0.5], ["Pb", "2d", "1/3", "2/3", 0.336], ["Sb", "2d", "1/3", "2/3", 0.7047]]}}, "values": {"formation_energy_eV_per_atom": -0.246, "energy_above_hull_meV_per_atom": 11, "cohesive_energy_eV_per_atom": 2.73, "band_gap_eV": 0.0, "states_at_fermi_level_per_eV_per_atom": 0.36, "unenhanced_sommerfeld_coefficient_mJ_per_K2_per_mol_of_atoms": 0.85, "density_g_per_cm3": 7.64, "volume_Å3_per_atom": 36.04, "magnetic_order": "none", "formation_energy_with_spin_orbit_eV_per_atom": -0.228, "band_gap_with_spin_orbit_eV": 0.0, "states_at_fermi_level_with_spin_orbit_per_eV_per_atom": null, "dimensions_of_bonding": 3, "is_polar": false, "nearest_neighbours_Å": {"Pb–Sb": 3.02, "Tl–Pb": 3.51, "Cs–Tl": 3.98}, "neighbours": {"Cs": "2 Tl at 3.98 Å, 6 Sb at 3.98 Å and 6 Pb at 4.16 Å", "Tl": "6 Pb at 3.51 Å, 6 Sb at 3.63 Å and 2 Cs at 3.98 Å", "Pb": "4 Sb (1 at 3.02 and 3 at 3.25 Å), 3 Tl at 3.51 Å and 3 Cs at 4.16 Å", "Sb": "4 Pb (1 at 3.02 and 3 at 3.25 Å), 3 Tl at 3.63 Å and 3 Cs at 3.98 Å"}, "lowest_mixture_of_other_formulas": [{"formula": "CsPbSb", "space_group": "Cmc2_1", "share_of_atoms": 0.5, "formation_energy_eV_per_atom": -0.469, "structure_is_from": "our own calculations"}, {"formula": "TlPbSb", "space_group": "Pnma", "share_of_atoms": 0.5, "formation_energy_eV_per_atom": -0.044, "structure_is_from": "Alexandria"}], "energy_above_that_mixture_meV_per_atom": 11}, "notes_on_the_results": {"notes": ["The values with spin–orbit coupling rest on a further run, with no atom moved. All the others leave it out. In our tests on six compounds, our DFT code and VASP differed by 0.01 eV per atom on average in the coupling's effect on the formation energy. Its states at the Fermi level have no value with spin–orbit coupling, since the further runs, on their own k-points, don't agree well enough with the ground state.", "No moments survive from a start with parallel spins."], "on_the_method": {"known_error": "On compounds with a large volume per atom in our tests, it missed measured formation enthalpies by 0.06 eV per atom and volumes by 1.7% on average. Its competing phases and elements may have used any of our builds. Put on one zero, their energies agreed within 0.13 meV per atom in nine of ten, but about one magnetic run in fifty ended in another state."}}, "run_times": {"relaxation_and_ground_state": ["The learned potential PET-MAD, first guess at the structure, which DFT may not use (6 atoms): 13 s on 4 vCPUs (AMD EPYC).", "Our DFT code, r²SCAN+rVV10 single point, 3 runs (6 atoms): from 11 s (240 k-points, light settings) to 22 s (48 k-points, spin-polarised) on 4 vCPUs (Intel Xeon), summing to 49 s.", "Our DFT code, r²SCAN+rVV10 relaxation, 2 runs (6 atoms, 6 steps): 21 s (240 k-points) and 22 s (525 k-points) on 16 vCPUs (Intel Xeon).", "Our DFT code, r²SCAN+rVV10 single point with band energies (6 atoms, 240 k-points, bands at 131 k-points): 10 s on 16 vCPUs (Intel Xeon).", "Our DFT code, r²SCAN+rVV10 single point with density of states (6 atoms, 100 k-points, 800-point k-mesh for the density of states): 15 s on 4 vCPUs (Intel Xeon).", "Our DFT code, r²SCAN+rVV10+SOC single point with density of states (6 atoms, 100 k-points, 800-point k-mesh for the density of states): 10 s on 16 vCPUs (Intel Xeon).", "Together these used 22 vCPU-minutes."]}}